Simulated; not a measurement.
{"material": "amorphous Al₀.₆Zr₀.₄O₁.₇ on Si", "family": "amorphous insulators on silicon, germanium and other cubic channels", "design": {"channel": "Si", "host": "Al", "guest": "Zr", "share": 0.4, "nitrogen": 0}, "what": "one cell of amorphous Al₀.₆Zr₀.₄O₁.₇", "formula": "Al24Zr16O68", "method": "Quenched from the melt with the learned potential PET-MAD, which also gave the vibrations, and relaxed with its cell in r²SCAN (our DFT code). The gap with vibrations is from one snapshot, so its difference from the gap at rest is noisy. A gap is at Γ. It passes over one filled level for every 20 anions, and up to as many empty ones that are spread over fewer than ten atoms. The optical permittivity is from r²SCAN in VASP.", "check_against_measurements": {"summary": "This method failed its check, against internal photoemission from one group on 12 channels and photoemission from seven groups on silicon. Between channels, a change in the insulator's conduction edge over the channel's valence edge was 0.68 eV off (root mean square), where 0.5 was allowed and predicting no change gives 0.70. A change of insulator was 0.69 eV off for electrons, against 0.64, and 0.87 for holes, against 0.92. Without silica, both were about twice as far off as predicting no change. Against internal photoemission, the conduction edges of insulators other than silica lay 0.5 eV too low on silicon, on average, and 0.5 eV too high on germanium. Barriers for holes were 0.7 eV too high on average, and Al₂O₃'s and HfO₂'s on silicon 0.9 to 2.3 eV too high. Nine of the alloy channels weren't compared, SiGe among them. The channel's gap, which the barrier for electrons subtracts, is unchecked, as are the density, the permittivity and the bonds.", "properties": {}}, "caveats": ["By our own rule, a cell is partly crystallised if its cations' strongest Bragg peak is over half a perfect crystal's. Glassy ones have 0.15 to 0.4 of it, and some lie between.", "The hybrid's gaps of these glasses can miss those of real films by about 2 eV either way. Silica's is 9.9 eV against a measured 8.9 (Afanas'ev and Stesmans, 2000)."], "quench_ps": 14.1, "partly_crystallised": false, "density_g_cm3": 4.094, "optical_permittivity_zz": 3.434, "gap_ev": {"r2scan": 4.338, "hse06": 5.455, "dielectric_dependent_pbe0": 6.63, "dielectric_dependent_pbe0_with_vibrations": 6.366}, "cations": {"Al": {"anions_around": 4.75, "median_bond_angstrom": 1.817}, "Zr": {"anions_around": 6.25, "median_bond_angstrom": 2.122}}, "largest_force_left_ev_angstrom": 0.028, "structure_from_learned_potential": {"lattice_angstrom": [[10.938, 0.0, 0.0], [0.0, 10.938, 0.0], [0.0, 0.0, 10.938]], "sites_fractional": [["O", 0.2629, 0.5211, 0.9712], ["O", 0.3994, 0.4915, 0.3158], ["Al", 0.2672, 0.3947, 0.3163], ["O", 0.3641, 0.2821, 0.8583], ["O", 0.4833, 0.7659, 0.3326], ["O", 0.0586, 0.8599, 0.4553], ["O", 0.5185, 0.9564, 0.1949], ["O", 0.684, 0.3216, 0.1571], ["O", 0.4913, 0.2191, 0.2607], ["Al", 0.0625, 0.7895, 0.719], ["O", 0.8165, 0.8988, 0.433], ["Zr", 0.155, 0.6779, 0.9566], ["O", 0.5986, 0.7181, 0.0367], ["Zr", 0.1271, 0.0271, 0.0563], ["O", 0.5259, 0.4504, 0.9892], ["Zr", 0.6843, 0.435, 0.8828], ["O", 0.1427, 0.197, 0.1274], ["Zr", 0.5261, 0.407, 0.1772], ["Zr", 0.879, 0.2965, 0.5521], ["O", 0.9091, 0.7433, 0.6422], ["O", 0.1941, 0.0615, 0.8875], ["O", 0.6761, 0.0836, 0.3274], ["Zr", 0.3285, 0.6855, 0.6503], ["Al", 0.529, 0.7885, 0.1772], ["Zr", 0.5924, 0.444, 0.5617], ["Al", 0.6192, 0.1883, 0.4476], ["O", 0.2161, 0.793, 0.8169], ["O", 0.6406, 0.2513, 0.8516], ["Zr", 0.4908, 0.1413, 0.8728], ["O", 0.711, 0.3292, 0.4068], ["Al", 0.8368, 0.1263, 0.0705], ["Al", 0.555, 0.8949, 0.6984], ["Zr", 0.1588, 0.3794, 0.049], ["Al", 0.4021, 0.9637, 0.0778], ["Al", 0.5916, 0.1092, 0.1828], ["O", 0.6039, 0.8145, 0.8299], ["O", 0.0138, 0.4394, 0.6305], ["O", 0.9744, 0.3356, 0.0331], ["O", 0.2607, 0.2281, 0.3445], ["Al", 0.9486, 0.8851, 0.3396], ["O", 0.7635, 0.5324, 0.0283], ["O", 0.397, 0.8591, 0.6758], ["Zr", 0.6208, 0.914, 0.388], ["Al", 0.1259, 0.7119, 0.4631], ["O", 0.4477, 0.1294, 0.0546], ["O", 0.1153, 0.9425, 0.6847], ["O", 0.0172, 0.6263, 0.3931], ["Al", 0.7091, 0.7243, 0.9114], ["Al", 0.2777, 0.9468, 0.7795], ["O", 0.2865, 0.6932, 0.456], ["Al", 0.9398, 0.8423, 0.0789], ["O", 0.5117, 0.0566, 0.4832], ["O", 0.6435, 0.8477, 0.5718], ["Al", 0.962, 0.2887, 0.8673], ["O", 0.4109, 0.9431, 0.9088], ["O", 0.8751, 0.4275, 0.8485], ["O", 0.4868, 0.5946, 0.5391], ["O", 0.222, 0.2627, 0.6337], ["Zr", 0.3941, 0.4698, 0.8482], ["Al", 0.4212, 0.6334, 0.3926], ["O", 0.0461, 0.5581, 0.0439], ["O", 0.1248, 0.3004, 0.867], ["O", 0.7762, 0.4566, 0.6047], ["O", 0.4157, 0.6579, 0.8313], ["O", 0.1289, 0.423, 0.23], ["O", 0.0202, 0.6699, 0.8295], ["Al", 0.0967, 0.9989, 0.5342], ["Al", 0.3381, 0.1838, 0.1944], ["O", 0.6833, 0.8046, 0.2448], ["O", 0.8319, 0.7596, 0.0031], ["O", 0.347, 0.0929, 0.7224], ["O", 0.8793, 0.4881, 0.2251], ["O", 0.5535, 0.4484, 0.7406], ["Al", 0.4725, 0.7781, 0.9278], ["O", 0.1803, 0.443, 0.4472], ["Al", 0.9103, 0.4759, 0.0585], ["Al", 0.8076, 0.8577, 0.5901], ["O", 0.9243, 0.2282, 0.7138], ["Al", 0.0269, 0.4817, 0.34], ["O", 0.1007, 0.8302, 0.0477], ["Al", 0.8036, 0.3366, 0.2688], ["O", 0.3306, 0.3434, 0.1448], ["O", 0.7304, 0.1837, 0.5817], ["O", 0.2803, 0.0219, 0.1633], ["O", 0.9393, 0.9996, 0.0547], ["Zr", 0.3525, 0.1496, 0.5286], ["O", 0.5915, 0.0426, 0.7506], ["O", 0.8862, 0.2027, 0.2111], ["Zr", 0.7608, 0.6541, 0.1781], ["O", 0.9519, 0.3416, 0.3836], ["O", 0.8644, 0.1699, 0.9175], ["O", 0.9172, 0.7795, 0.2234], ["O", 0.6205, 0.5555, 0.2433], ["Zr", 0.8996, 0.5646, 0.7128], ["O", 0.2833, 0.5003, 0.6948], ["O", 0.244, 0.0245, 0.4845], ["Al", 0.2326, 0.2042, 0.7897], ["O", 0.0068, 0.1292, 0.4861], ["O", 0.5013, 0.2927, 0.5211], ["Al", 0.1731, 0.4146, 0.604], ["O", 0.1431, 0.6896, 0.6216], ["O", 0.8338, 0.9619, 0.7065], ["O", 0.3921, 0.7943, 0.0759], ["Zr", 0.7699, 0.1178, 0.7584], ["O", 0.735, 0.6075, 0.8024], ["O", 0.0341, 0.0071, 0.267], ["Zr", 0.0507, 0.1808, 0.3083], ["O", 0.688, 0.0791, 0.0613]]}, "structure_after_r2scan": {"lattice_angstrom": [[10.808, -0.162, -0.339], [-0.162, 10.976, -0.196], [-0.339, -0.196, 10.94]], "sites_fractional": [["O", 0.273, 0.524, 0.9832], ["O", 0.4056, 0.4864, 0.3259], ["Al", 0.2694, 0.3917, 0.3309], ["O", 0.3787, 0.279, 0.8648], ["O", 0.4753, 0.7631, 0.3198], ["O", 0.0562, 0.8595, 0.4589], ["O", 0.5242, 0.952, 0.1851], ["O", 0.6701, 0.2997, 0.1566], ["O", 0.4948, 0.2149, 0.2769], ["Al", 0.0713, 0.7916, 0.7281], ["O", 0.8132, 0.8995, 0.4377], ["Zr", 0.1747, 0.6894, 0.973], ["O", 0.5914, 0.7191, 0.0286], ["Zr", 0.1212, 0.0316, 0.044], ["O", 0.5322, 0.4481, 0.9889], ["Zr", 0.6844, 0.4392, 0.8752], ["O", 0.1354, 0.194, 0.13], ["Zr", 0.5247, 0.404, 0.1767], ["Zr", 0.8718, 0.2987, 0.5441], ["O", 0.9102, 0.745, 0.6483], ["O", 0.2008, 0.0697, 0.8888], ["O", 0.6804, 0.0834, 0.319], ["Zr", 0.3357, 0.6739, 0.6449], ["Al", 0.5246, 0.7835, 0.1689], ["Zr", 0.5836, 0.4493, 0.5634], ["Al", 0.607, 0.1932, 0.4261], ["O", 0.2094, 0.8148, 0.8418], ["O", 0.6512, 0.2564, 0.8436], ["Zr", 0.5105, 0.1397, 0.8876], ["O", 0.7135, 0.3293, 0.398], ["Al", 0.833, 0.1184, 0.054], ["Al", 0.554, 0.8933, 0.6948], ["Zr", 0.1645, 0.3861, 0.056], ["Al", 0.3985, 0.9649, 0.0755], ["Al", 0.5951, 0.1211, 0.1734], ["O", 0.6023, 0.8134, 0.8252], ["O", 0.0098, 0.4411, 0.6288], ["O", 0.9807, 0.3422, 0.0325], ["O", 0.2596, 0.2273, 0.3455], ["Al", 0.941, 0.887, 0.3461], ["O", 0.764, 0.5285, 0.0294], ["O", 0.3914, 0.8543, 0.68], ["Zr", 0.6194, 0.9197, 0.3814], ["Al", 0.1203, 0.7135, 0.4666], ["O", 0.4483, 0.1344, 0.065], ["O", 0.1219, 0.945, 0.6852], ["O", 0.0074, 0.6162, 0.4049], ["Al", 0.7058, 0.7261, 0.9104], ["Al", 0.2794, 0.9507, 0.7814], ["O", 0.2786, 0.6873, 0.4482], ["Al", 0.9448, 0.8399, 0.0908], ["O", 0.5082, 0.056, 0.4714], ["O", 0.6386, 0.8496, 0.568], ["Al", 0.9658, 0.2937, 0.8666], ["O", 0.4211, 0.9479, 0.9116], ["O", 0.8811, 0.4348, 0.8541], ["O", 0.4853, 0.6057, 0.5404], ["O", 0.22, 0.2569, 0.6391], ["Zr", 0.3885, 0.4669, 0.8547], ["Al", 0.4159, 0.638, 0.3898], ["O", 0.0575, 0.5691, 0.051], ["O", 0.133, 0.3045, 0.8701], ["O", 0.7668, 0.4516, 0.6119], ["O", 0.405, 0.6575, 0.8307], ["O", 0.1371, 0.4307, 0.2351], ["O", 0.0353, 0.665, 0.8316], ["Al", 0.0967, 0.0025, 0.5381], ["Al", 0.337, 0.1809, 0.2018], ["O", 0.6815, 0.7978, 0.2454], ["O", 0.8308, 0.7532, 0.0122], ["O", 0.3514, 0.0917, 0.726], ["O", 0.8834, 0.4808, 0.2206], ["O", 0.5416, 0.454, 0.7383], ["Al", 0.4699, 0.7835, 0.9202], ["O", 0.1792, 0.4352, 0.4543], ["Al", 0.9185, 0.4831, 0.0537], ["Al", 0.8064, 0.8559, 0.5925], ["O", 0.9206, 0.2384, 0.7103], ["Al", 0.0288, 0.4764, 0.3418], ["O", 0.103, 0.8351, 0.0624], ["Al", 0.8055, 0.3301, 0.261], ["O", 0.3336, 0.3369, 0.1472], ["O", 0.7244, 0.1817, 0.5684], ["O", 0.2783, 0.0217, 0.1585], ["O", 0.9303, 0.9906, 0.0454], ["Zr", 0.3582, 0.1451, 0.5395], ["O", 0.5915, 0.0421, 0.7508], ["O", 0.8822, 0.1974, 0.1973], ["Zr", 0.7643, 0.6519, 0.18], ["O", 0.9517, 0.3346, 0.3784], ["O", 0.8752, 0.1663, 0.9105], ["O", 0.9196, 0.7739, 0.231], ["O", 0.6228, 0.5513, 0.2395], ["Zr", 0.9038, 0.5672, 0.7192], ["O", 0.2805, 0.4964, 0.6948], ["O", 0.2391, 0.0282, 0.479], ["Al", 0.239, 0.2044, 0.795], ["O", 0.0053, 0.1281, 0.4859], ["O", 0.4969, 0.294, 0.5165], ["Al", 0.1669, 0.4047, 0.6076], ["O", 0.152, 0.6996, 0.6256], ["O", 0.8371, 0.966, 0.7069], ["O", 0.3784, 0.7909, 0.0622], ["Zr", 0.77, 0.1221, 0.7441], ["O", 0.7376, 0.6106, 0.8021], ["O", 0.0202, 0.0021, 0.268], ["Zr", 0.0481, 0.1742, 0.3094], ["O", 0.6732, 0.0856, 0.0351]]}, "run_times": ["r²SCAN and HSE06 on the channel's crystal in our DFT code (8 atoms): 26 s on 16 vCPUs (Intel Xeon).", "melt, quench and vibrations of the glass with PET-MAD, 6 runs (108 atoms): 985 to 3,198 s each on 4 vCPUs (AMD EPYC, Intel Xeon).", "r²SCAN relaxation of the glass in our DFT code, 6 runs (108 atoms): 69 to 282 s each on 16 vCPUs (AMD EPYC, Intel Xeon).", "levels of the glass in our DFT code, once with HSE06 and twice with dielectric-dependent PBE0, 6 runs (108 atoms): 236 to 320 s each on 16 vCPUs (AMD EPYC).", "melt and quench of the insulator on the channel with PET-MAD, 10 runs (231 atoms): 804 to 1,503 s each on 16 vCPUs (AMD EPYC, Intel Xeon).", "r²SCAN relaxation of the stack in our DFT code, 10 runs (231 atoms): 102 to 413 s each on 16 vCPUs (AMD EPYC, Intel Xeon)."]}